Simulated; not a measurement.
{"formula": "SrCa7Mg5", "space_group": "Imm2", "property": "Bader charges", "method": {"name": "r²SCAN, with Bader's analysis of the density", "program": "our DFT code", "known_error": "In our tests on over 100 crystals, our DFT code's and VASP's mean charges of an element differed by 0.01 e in the median, and by about 0.3 e at most, in perchlorates, where our DFT code's match a calculation with all the electrons."}, "notes": ["Sites are numbered by element in the order of the structure's list, and are given only where an element's atoms differ by 0.05 e or more.", "A Bader charge is not an oxidation state: in a salt it's usually smaller, and in an alloy it also counts how the atoms share the space.", "Our own script averages the atoms' charges, and gives any maximum of the density on a bond between two like atoms of a non-metal or metalloid to those atoms.", "Electrons between the atoms, as in an electride, count as an atom's unless the density has a maximum there."], "values": {"mean_charges_e": {"Sr": 1.16, "Ca": 0.97, "Mg": -1.59}, "charges_of_unlike_sites_e": {"Ca1": 1.12, "Ca2": 1.09, "Ca3": 0.42, "Ca4": 1.03, "Ca5": 1.05, "Mg1": -1.19, "Mg2": -1.69}, "mean_basin_volumes_Å3": {"Sr": 29.1, "Ca": 23.5, "Mg": 53.4}}, "structure": {"cell": {"a": 6.698, "b": 11.603, "c": 11.855}, "sites": [["Sr", "2a", 0, 0, 0], ["Ca", "2a", 0, 0, 0.3354], ["Ca", "2a", 0, 0, 0.6491], ["Ca", "2b", 0, 0.5, 0.2612], ["Ca", "4d", 0, 0.3031, 0.4944], ["Ca", "4d", 0, 0.3443, 0.9809], ["Mg", "2b", 0, 0.5, 0.7152], ["Mg", "8e", 0.2491, 0.2427, 0.2379]], "relaxed_in": "r²SCAN", "starting_structure": "a calculated one from the Alexandria database"}, "ground_state": {"method": "r²SCAN", "program": "our DFT code", "energy_above_hull_meV_per_atom": 51, "magnetic_order": "none"}, "run_times": {"this_property": ["Our DFT code, r²SCAN single point with Bader charges (13 atoms, 180 k-points): 14 s on 16 vCPUs (AMD EPYC)."]}}